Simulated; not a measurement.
{"formula": "Mg31NiO32", "space_group": "Pm-3m", "property": "relaxed structure and formation energy", "method": {"name": "r²SCAN+U (U = 2.4 eV on Ni)", "program": "dft", "known_error": "On oxides and halides with a U in our tests, it missed measured formation enthalpies by 0.03 eV per atom and volumes by 1% on average. Its competing phases and elements may have used one too. Put on one zero, their energies agreed within 0.13 meV per atom in nine of ten, but about one magnetic run in fifty ended in another state."}, "notes": ["A learned potential took the relaxation's first steps, and DFT finished it. No distortion of lower symmetry was looked for, except any that an order of spins or orbitals brings, so the crystal may be unstable against one.", "The hull is built from a list of measured and predicted phases of these elements, in the same method. Most of those were relaxed by a learned potential and then loosely by DFT, which in a few left the potential's cell as it was.", "The energies of the metals with a U, and of O₂, F₂ and Cl₂, each have a shift that is fitted to measured formation enthalpies.", "A label such as Mg1 counts that element's sites, in the structure's order.", "The formation energy is relative to hcp Mg, Ni's fitted energy and O₂'s fitted energy.", "Our list of phases has no other structure of this formula, so none was compared.", "In our tests on oxides of divalent Mn or Ni, the gap in r²SCAN with a U was mostly too narrow, by up to 1.8 eV.", "r²SCAN+U can choose the wrong magnetic order, or give one to a crystal that really has none."], "caution": "Some of these results are doubtful; see the notes after them.", "values": {"formation_energy_eV_per_atom": -2.991, "energy_above_hull_meV_per_atom": 1, "band_gap_eV": 4.41, "density_g_per_cm3": 3.7, "volume_Å3_per_atom": 9.28, "magnetic_order": "ferromagnetic", "kind_of_order_is_decided_in_this_method": false, "net_moment_μB_per_formula_unit": 2.0, "dimensions_of_bonding": 3, "is_polar": false, "nearest_neighbours_Å": {"Mg–O": 2.09, "Ni–O": 2.11}, "neighbours": {"Mg1, Mg2, Mg3, Mg4 and Mg5": "6 O at 2.09 to 2.11 Å [MgO₆ octahedron]", "Ni": "6 O at 2.11 Å [NiO₆ octahedron]", "O1, O3 and O4": "6 Mg at 2.10 to 2.11 Å", "O2": "5 Mg (1 at 2.09 and 4 at 2.10 Å) and 1 Ni at 2.11 Å"}, "shortest_distances_of_other_pairs_Å": {"Mg–Mg": 2.97, "Mg–Ni": 2.97}, "lowest_mixture_of_other_formulas": [{"formula": "MgO", "space_group": "Fm-3m", "share_of_atoms": 0.875, "formation_energy_eV_per_atom": -3.047, "structure_is_from": "the Materials Project"}, {"formula": "Mg3NiO4", "space_group": "Pm-3m", "share_of_atoms": 0.125, "formation_energy_eV_per_atom": -2.607, "structure_is_from": "the Materials Project"}], "energy_above_that_mixture_meV_per_atom": 1}, "structure": {"cell": {"a": 8.407}, "sites": [["Mg", "1a", 0, 0, 0], ["Mg", "3c", 0, 0.5, 0.5], ["Mg", "3d", 0.5, 0, 0], ["Mg", "12i", 0, 0.2501, 0.2501], ["Mg", "12j", 0.5, 0.2505, 0.2505], ["Ni", "1b", 0.5, 0.5, 0.5], ["O", "6e", 0.25, 0, 0], ["O", "6f", 0.2488, 0.5, 0.5], ["O", "8g", 0.2502, 0.2502, 0.2502], ["O", "12h", 0.2502, 0.5, 0]], "relaxed_in": "r²SCAN+U (U = 2.4 eV on Ni)", "before_relaxation": {"source": "a guess, made by putting other elements into another crystal's structure, and relaxing or resizing it with learned potentials", "space_group": "Pm-3m", "cell": {"a": 8.397}, "sites": [["Mg", "1a", 0, 0, 0], ["Mg", "3c", 0, 0.5, 0.5], ["Mg", "3d", 0.5, 0, 0], ["Mg", "12i", 0, 0.2507, 0.2507], ["Mg", "12j", 0.5, 0.2511, 0.2511], ["Ni", "1b", 0.5, 0.5, 0.5], ["O", "6e", 0.2505, 0, 0], ["O", "6f", 0.2494, 0.5, 0.5], ["O", "8g", 0.2507, 0.2507, 0.2507], ["O", "12h", 0.2505, 0.5, 0]]}}, "notes_on_the_results": {"notes": ["The relaxed crystal is itself among the listed phases, one built by analogy with a form of Mg₃₀ZnNiO₃₂.", "The magnetic order is undecided, since the lowest states are too close to rank with confidence. The spins lie 8.4 Å or more apart and hardly couple, so they would be paramagnetic at all but the lowest temperatures.", "Occupations of the d shells' natural orbitals, out of 1 for each spin, with U = 2.4 eV on Ni: Ni, majority 1.00 × 5 and minority 1.00 × 3, 0.15 × 2.", "Whether the band gap is direct is left open, since the calculated cell is nearly 32 copies of a smaller one, whose bands it folds together."]}, "run_times": {"relaxation_and_ground_state": ["The learned potential PET-OMat, first guess at the structure, which DFT may not use (64 atoms): 12 s on 4 vCPUs (AMD EPYC).", "r²SCAN+U single point, 8 runs (spin-polarised): from 11 s (64 atoms, 3×3×3 k-mesh, light settings) to 4.6 min (128 atoms, 64 k-points) on 16 vCPUs, summing to 7.3 min.", "r²SCAN+U single point, 2 runs (64 atoms, light settings): 19 s (3×3×3 k-mesh) and 41 s (16 k-points, spin-polarised) on 4 vCPUs (AMD EPYC).", "r²SCAN+U relaxation (64 atoms, 3×3×3 k-mesh, spin-polarised, 5 steps): 25 s on 16 vCPUs (AMD EPYC).", "r²SCAN+U single point with band energies, 2 runs (64 atoms, 128 k-points, spin-polarised): 67 s (bands at 21 k-points) and 68 s (bands at 26 k-points) on 16 vCPUs (AMD EPYC).", "Together these used 2.7 vCPU-hours."]}}